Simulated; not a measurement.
{"formula": "HfTe3", "space_group": "P2_1/m", "property": "vacancy", "of": {"defect": "Hf vacancy", "charge": 0}, "method": {"name": "r²SCAN+rVV10 supercell, relaxed in a fixed cell", "program": "dft", "known_error": "In 25 pure metals the vacancy's energy was 0.3 eV from the measured one on average and up to 1.1 eV off; no alloy or metallic compound was checked, and of magnetic compounds only two oxides, whose O vacancies were 0.3 and 0.9 eV too high."}, "notes": ["It is in a supercell of 48 atoms that repeats every 11.0 Å.", "Its cell was run without spin, so no moment was looked for.", "In the compound the chemical potential of Hf is at most its element's, and wherever it is lower, the vacancy costs less by as much.", "The values leave out spin–orbit coupling."], "values": {"formation_energy_with_its_atom_put_in_its_element_eV": 4.5, "the_same_with_no_atom_moved_eV": 4.94, "element_as": "hcp Hf (space group P6_3/mmc)", "change_of_net_moment_muB": null}, "structure": {"cell": {"a": 5.891, "b": 3.918, "c": 10.19, "beta": 98.04}, "sites": [["Hf", "2e", 0.2103, 0.25, 0.3334], ["Te", "2e", 0.0718, 0.25, 0.8291], ["Te", "2e", 0.5927, 0.25, 0.8346], ["Te", "2e", 0.7367, 0.25, 0.4487]], "relaxed_in": "r²SCAN+rVV10", "starting_structure": "a calculated one from the Materials Project"}, "ground_state": {"method": "r²SCAN+rVV10", "program": "dft", "energy_above_hull_meV_per_atom": 13, "magnetic_order": "none"}, "notes_on_the_results": {"notes": ["Relaxing moves the nearest atoms: 8 Te by between 1.55 Å inwards and 0.40 Å outwards. The distances that shorten by 0.4 Å or more, to under 3.6 Å, are 1 Te–Te from 4.14 to 2.88 Å and 1 Te–Te from 3.79 to 3.20 Å.", "A learned potential (PET-OMat) gave DFT its first guess. It also pushed the atoms around this vacancy to look for other minima, and the lowest that it reached in that way led DFT to the form that counts. Such a search can miss a still lower one. Also relaxed: the same site from its first guess, 0.17 eV higher (its largest move is Te's 0.34 Å). That comparison is only on the relaxation's coarser k-points."]}, "run_times": {"this_property": ["The learned potential PET-OMat, relaxations of a supercell with a vacancy (47 atoms, 1 defect position): 44 s on 16 vCPUs (AMD EPYC).", "r²SCAN+rVV10 relaxation in a fixed cell, 4 runs (16 k-points): from 86 s (47 atoms, 6 steps) to 3.2 min (47 atoms, 11 steps) on 16 vCPUs (AMD EPYC), summing to 8.5 min.", "r²SCAN+rVV10 single point, 3 runs: from 20 s (8 atoms, 720 k-points) to 5.3 min (47 atoms, 120 k-points) on 16 vCPUs (AMD EPYC), summing to 6.7 min.", "r²SCAN+rVV10 single point (8 atoms, 96 k-points): 26 s on 4 vCPUs (AMD EPYC).", "Together these used 4.3 vCPU-hours.", "Its runs, timed or not, include those on the perfect crystal, but not any shared ones behind its element's energy."]}}